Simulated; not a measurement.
{"formula": "Fe6Ge2P", "space_group": "P-62m", "property": "electric field gradients and quadrupole couplings", "method": {"name": "r²SCAN", "program": "dft", "known_error": "In our tests on 74 crystals, none a known magnet or with a U, 83 quadrupole couplings lay typically 10% from the measured ones, but small ones can be far off, and in four salts with nearly degenerate d orbitals Fe's Mössbauer splittings were mostly 1.6 to 3 times too large."}, "notes": ["The gradients are for atoms at rest. Vzz is the tensor's principal value of largest size. A coupling is the size of eQVzz/h, for the isotope's tabulated quadrupole moment Q (Stone, IAEA, INDC(NDS)-0833, 2021). A site's number counts its element's sites in the structure's order.", "The gradients are those of the magnetic state, whose order, uneven filling of the orbitals or slight distortion can give a site a gradient or an asymmetry that the structure's symmetry forbids. Where it makes a site's atoms differ, the largest is given. An NQR line leaves out the hyperfine field of that order, which would split it.", "The remaining notes are on the crystal's structure and ground state.", "r²SCAN puts the magnetic metals Cr, Fe and Co too low in energy beside many of their compounds, so one that has been made can seem unstable, most of all where that element is among its competing phases.", "r²SCAN can give a metal moments that are too large, or that the real one lacks, and can choose the wrong order."], "caution": "Some of these results are doubtful; see the notes after them.", "values": {"sites": {"Fe1": {"Vzz_1e21_V_per_m2": 1.93, "asymmetry": 0.56}, "Fe2": {"Vzz_1e21_V_per_m2": 1.07, "asymmetry": 0.23}, "Ge": {"Vzz_1e21_V_per_m2": 8.24, "asymmetry": 0.0, "Vzz_axis": "along c", "isotope": "73Ge", "quadrupole_coupling_size_MHz": 39.1, "highest_NQR_line_MHz": 6.51}, "P": {"Vzz_1e21_V_per_m2": -1.69, "asymmetry": 0.0}}}, "structure": {"cell": {"a": 6.357, "c": 3.08}, "sites": [["Fe", "3f", 0.2516, 0, 0], ["Fe", "3g", 0.6124, 0, 0.5], ["Ge", "2c", "1/3", "2/3", 0], ["P", "1b", 0, 0, 0.5]], "relaxed_in": "r²SCAN", "starting_structure": "a guess, made by putting other elements into another crystal's structure, and relaxing or resizing it with learned potentials"}, "ground_state": {"method": "r²SCAN", "program": "dft", "energy_above_hull_meV_per_atom": 48, "magnetic_order": "ferromagnetic"}, "notes_on_the_results": {"notes": ["By Löwdin's projections, Ge's p orbital along the axis of Vzz holds 1.01 electrons, and the two across it 1.16 each on average. These counts move charge from anions to cations, so they compare only between sites with like neighbours, and to about 0.03 electron. In our tests an imbalance of under 0.2 electron followed the gradient poorly.", "At Fe1, Fe2 and P, a coarser mesh of k-points may change the gradient by up to a quarter, or by 0.04 × 10²¹ V/m² where it is small."]}, "run_times": {"this_property": ["r²SCAN single point with electric field gradients, 2 runs (9 atoms, spin-polarised): 72 s (2,100 k-points) and 2.2 min (4,394 k-points) on 16 vCPUs (AMD EPYC).", "r²SCAN single point (9 atoms, 1,024 k-points, spin-polarised): 2.6 min on 4 vCPUs (AMD EPYC).", "Together these used 64 vCPU-minutes."]}}